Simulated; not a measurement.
{"series": "Core levels of the products of the adsorption of compounds of Ti on bare Si(100), with buckled dimers (p(2×2))", "what_changes": "the ligands", "about": "These values are gathered from the members' own records, and the series may have further members that aren't given here. A pair of members is compared in the methods that have both. The methods disagree on it if two put it in opposite orders, each by more than any stated margin, and it's otherwise too close to tell if one is within that margin. Signs are counted likewise. A percentage is null where the mean size is within the margin. Agreement between methods doesn't show that they're right.", "quantities": [{"quantity": "Ti 2p3/2 binding energy from the clean face's vacuum level, in eV", "methods_and_checks": ["Plane-wave PAW DFT in VASP 6.6.1, as the difference of total energies with and without a core hole, corrected on a surface for the hole's periodic images. Each functional takes the same structure, which r²SCAN+rVV10 in our DFT code relaxed, mostly from a learned potential's proposal. Each element's binding energies are tied to one measured line, so the functionals' agreement on their size shows little, and it's their changes between members that test them. The runs have a frozen core, and on our test molecules r²SCAN's 2p shifts of Al, Si, P and S were on average 6 to 7% larger than all-electron PySCF's, by up to 0.6 eV, and some metals' were off by as large a share or more. A small shift whose initial- and final-state parts nearly cancel can be off by a larger one. A member with unlike atoms of an element gives the sort that its note names. Unless the quantity names an element, that atom can be of another element from one member to the next, as the one that binds comes first. Outside metals each face has its own zero, its vacuum level, so a change of binding energy between faces includes that of their potentials, and spectra wouldn't show it as it stands. Members can differ in their site and coverage, and their own records have the known errors."], "members": [{"member": "TiBr4", "note": "2p3/2 of Ti in Br3Ti, bonded to 3 Br, and to 4 Si of the surface; its own record has a doubt; its sort is unchecked against measurements. Its energy was slow to settle, probably as electrons drifted into a level that the hole pulls down, so every functional's value may include some or all of that transfer.", "r²SCAN": 460.7, "HSE06": 460.55, "PBEsol": 460.39}, {"member": "TiI4", "note": "Its energy was slow to settle, probably as electrons drifted into a level that the hole pulls down, so every functional's value may include some or all of that transfer.", "r²SCAN": 460.15, "HSE06": 459.88, "PBEsol": 459.91}], "agreement": {"margin": 0.1, "all methods": {"on_each_member's_sign": {"agree": 2, "disagree": 0}, "on_each_pair's_order": {"agree": 1, "disagree": 0}}, "HSE06 against r²SCAN": {"on_each_member's_sign": {"agree": 2, "disagree": 0}, "on_each_pair's_order": {"agree": 1, "disagree": 0}, "mean_difference": -0.21, "mean_absolute_difference_as_percent_of_the_mean_size": 0.0, "mean_absolute_difference_in_changes_between_members_as_percent_of_their_mean_size": 21.8}, "PBEsol against r²SCAN": {"on_each_member's_sign": {"agree": 2, "disagree": 0}, "on_each_pair's_order": {"agree": 1, "disagree": 0}, "mean_difference": -0.275, "mean_absolute_difference_as_percent_of_the_mean_size": 0.1, "mean_absolute_difference_in_changes_between_members_as_percent_of_their_mean_size": 12.7}}}, {"quantity": "shift of the named atom's line from the free molecule's, in eV", "methods_and_checks": ["Plane-wave PAW DFT in VASP 6.6.1, as the difference of total energies with and without a core hole, corrected on a surface for the hole's periodic images. Each functional takes the same structure, which r²SCAN+rVV10 in our DFT code relaxed, mostly from a learned potential's proposal. Each element's binding energies are tied to one measured line, so the functionals' agreement on their size shows little, and it's their changes between members that test them. The runs have a frozen core, and on our test molecules r²SCAN's 2p shifts of Al, Si, P and S were on average 6 to 7% larger than all-electron PySCF's, by up to 0.6 eV, and some metals' were off by as large a share or more. A small shift whose initial- and final-state parts nearly cancel can be off by a larger one. A member with unlike atoms of an element gives the sort that its note names. Unless the quantity names an element, that atom can be of another element from one member to the next, as the one that binds comes first. Outside metals each face has its own zero, its vacuum level, so a change of binding energy between faces includes that of their potentials, and spectra wouldn't show it as it stands. Members can differ in their site and coverage, and their own records have the known errors."], "members": [{"member": "TiBr4", "note": "2p3/2 of Ti in Br3Ti, bonded to 3 Br, and to 4 Si of the surface; counted from free TiBr4's Ti bonded to 4 Br; its own record has a doubt; its sort is unchecked against measurements. Its energy was slow to settle, probably as electrons drifted into a level that the hole pulls down, so every functional's value may include some or all of that transfer.", "r²SCAN": -3.44, "HSE06": -3.54, "PBEsol": -3.37}, {"member": "TiI4", "note": "Its energy was slow to settle, probably as electrons drifted into a level that the hole pulls down, so every functional's value may include some or all of that transfer.", "r²SCAN": -3.0, "HSE06": -3.19, "PBEsol": -2.91}], "agreement": {"margin": 0.1, "all methods": {"on_each_member's_sign": {"agree": 2, "disagree": 0}, "on_each_pair's_order": {"agree": 1, "disagree": 0}}, "HSE06 against r²SCAN": {"on_each_member's_sign": {"agree": 2, "disagree": 0}, "on_each_pair's_order": {"agree": 1, "disagree": 0}, "mean_difference": -0.145, "mean_absolute_difference_as_percent_of_the_mean_size": 4.5, "mean_absolute_difference_in_changes_between_members_as_percent_of_their_mean_size": 20.5}, "PBEsol against r²SCAN": {"on_each_member's_sign": {"agree": 2, "disagree": 0}, "on_each_pair's_order": {"agree": 1, "disagree": 0}, "mean_difference": 0.08, "mean_absolute_difference_as_percent_of_the_mean_size": 2.5, "mean_absolute_difference_in_changes_between_members_as_percent_of_their_mean_size": 4.5}}}, {"quantity": "shift from the substrate's own line, of a surface atom that the species has changed, in eV", "methods_and_checks": ["Plane-wave PAW DFT in VASP 6.6.1, as the difference of total energies with and without a core hole, corrected on a surface for the hole's periodic images. Each functional takes the same structure, which r²SCAN+rVV10 in our DFT code relaxed, mostly from a learned potential's proposal. Each element's binding energies are tied to one measured line, so the functionals' agreement on their size shows little, and it's their changes between members that test them. The runs have a frozen core, and on our test molecules r²SCAN's 2p shifts of Al, Si, P and S were on average 6 to 7% larger than all-electron PySCF's, by up to 0.6 eV, and some metals' were off by as large a share or more. A small shift whose initial- and final-state parts nearly cancel can be off by a larger one. A member with unlike atoms of an element gives the sort that its note names. Unless the quantity names an element, that atom can be of another element from one member to the next, as the one that binds comes first. Outside metals each face has its own zero, its vacuum level, so a change of binding energy between faces includes that of their potentials, and spectra wouldn't show it as it stands. Members can differ in their site and coverage, and their own records have the known errors."], "members": [{"member": "TiBr4", "note": "2p3/2 of surface Si bonded to 3 Si, and to Br of the species; its sort is unchecked against measurements", "r²SCAN": 0.56, "HSE06": 0.57, "PBEsol": 0.51}, {"member": "TiI4", "note": "2p3/2 of surface Si bonded to 3 Si, and to Ti of the species; its sort is unchecked against measurements", "r²SCAN": -0.29, "HSE06": -0.22, "PBEsol": -0.27}], "agreement": {"margin": 0.1, "all methods": {"on_each_member's_sign": {"agree": 2, "disagree": 0}, "on_each_pair's_order": {"agree": 1, "disagree": 0}}, "HSE06 against r²SCAN": {"on_each_member's_sign": {"agree": 2, "disagree": 0}, "on_each_pair's_order": {"agree": 1, "disagree": 0}, "mean_difference": 0.04, "mean_absolute_difference_as_percent_of_the_mean_size": 9.4, "mean_absolute_difference_in_changes_between_members_as_percent_of_their_mean_size": 7.1}, "PBEsol against r²SCAN": {"on_each_member's_sign": {"agree": 2, "disagree": 0}, "on_each_pair's_order": {"agree": 1, "disagree": 0}, "mean_difference": -0.015, "mean_absolute_difference_as_percent_of_the_mean_size": 8.2, "mean_absolute_difference_in_changes_between_members_as_percent_of_their_mean_size": 8.2}}}]}